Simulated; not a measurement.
{"formula": "Na3MnAs2", "space_group": "Ibam", "property": "plasma frequency and Fermi velocity", "method": {"name": "r²SCAN", "program": "The DFT code and BoltzTraP2 26.3.1", "known_error": "In our tests on 28 metals, its plasma frequencies missed the measured ones by 13% in the median and were mostly too high, most of all in the magnets Fe and FeSn, at 1.7 and 2.6 times the measured."}, "notes": ["BoltzTraP2 interpolated the bands from 2226 irreducible k-points. The sums over the Fermi surface are at 300 K, without spin–orbit coupling. The plasma frequency is Drude's, unscreened. All electrons are taken to have one mean free path λ, which isn't calculated. Correlations that make electrons heavier are left out.", "These are the figures of the magnetic order that is given, and can change much with that order.", "The remaining notes are on the crystal's structure and ground state.", "r²SCAN can give a metal moments that are too large, or that the real one lacks, and can choose the wrong order."], "values": {"plasma_frequency_eV": 1.37, "rms_fermi_velocity_1e5_m_per_s": 2.77, "resistivity_times_mean_free_path_1e-16_ohm_m2": 80.7, "lowest_plasma_frequency_eV": 1.09, "highest_plasma_frequency_eV": 1.81, "resistivity_times_mean_free_path_along_best_axis_1e-16_ohm_m2": 46.5, "resistivity_times_mean_free_path_along_worst_axis_1e-16_ohm_m2": 133, "spin_polarisation_of_current_percent": 100}, "structure": {"cell": {"a": 6.769, "b": 13.741, "c": 6.166}, "sites": [["Na", "4a", 0, 0, 0.25], ["Na", "8j", 0.2053, 0.3155, 0], ["Mn", "4b", 0.5, 0, 0.25], ["As", "8j", 0.2018, 0.6057, 0]], "relaxed_in": "r²SCAN", "starting_structure": "a calculated one from the Alexandria database"}, "ground_state": {"method": "r²SCAN", "program": "dft", "energy_above_hull_meV_per_atom": 68, "magnetic_order": "ferromagnetic"}, "notes_on_the_results": {"notes": ["The plasma frequency is 1.81 eV along c, 1.10 along b and 1.09 along a, with a root mean square of 1.37.", "The resistivity times λ is 46.5 × 10⁻¹⁶ Ω m² along c, 123 along a and 133 along b, with a harmonic mean of 80.7.", "The mean plasma frequency is 1.37 eV for the majority spin and 0.00 eV for the minority spin, which add in squares. In these sums the two spins have 0.23 and 0.00 states per eV and atom. With one relaxation time, the current's spin polarisation is 100%, in favour of the majority spin."]}, "run_times": {"this_property": ["r²SCAN single point with band energies, 11 runs (12 atoms, 320 k-points, spin-polarised): from 30 s (bands at 132 k-points) to 1.7 min (bands at 320 k-points) on 16 vCPUs, summing to 10 min.", "BoltzTraP2, band interpolation and Boltzmann transport, 5 runs (12 atoms, 6 bands): from 3 s (54 irreducible k-points) to 25 s (2,226 irreducible k-points) on 4 vCPUs (AMD EPYC), summing to 38 s.", "Together these used 2.7 vCPU-hours."]}}